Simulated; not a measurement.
{"formula": "La4IrSn3", "space_group": "Pmm2", "property": "orbital make-up of the electronic states", "method": {"name": "r²SCAN, with Löwdin's projections of the states", "program": "our DFT code", "known_error": "In our tests on 61 crystals, our DFT code and VASP agreed within 0.05 eV on a centre and 1 point on a share nine times in ten, but another choice of orbitals often changes a share by 10 to 60% of itself, and typically moves a centre by 0.1 eV, or by 0.3 for an early metal's d and 0.7 for a metal's p."}, "notes": ["Our DFT code projects the states on free atoms' orbitals, made orthogonal by Löwdin's method, and our own script averages over energy, so counts and shares are approximate.", "A shell's centre is the mean energy of the middle 80% of its filled states, over all its element's atoms, and its marks are the means around their 10% and 90% points. Its count includes its share of the bonds, so a formally empty shell has one too.", "Energies are from the Fermi level, and states are counted down to −12 eV, or −17 for La 5d, Sn 5s and Sn 5p. A shell may have gaps between its marks, so its centre is a mean and needn't be a level. Weight in a distant band can pull a mark far out, and the centre too.", "Densities of states are of both spins, and are converged to about 5%, except beside narrow peaks and in dips. Those at the Fermi level are averaged over about 0.1 eV, so beside a steep edge they take in its tail.", "The rest of the states lies in shells that aren't named, such as most elements' outer s, or in no orbital, as between the atoms. Most metals' empty p shells aren't projected on, so their neighbours' counts and shares take in part of that weight.", "The d shell of La is wide enough to take in part of the neighbours' states, so its weight in the filled states and at the Fermi level can be too high.", "The f shell of La is empty in the free atom, so its count is mixed in from other states, and its weight in the filled states and at the Fermi level depends much on the projection.", "These states are calculated without spin–orbit coupling, which would split Ir 5d and Sn 5p."], "structure": {"cell": {"a": 4.556, "b": 4.68, "c": 11.355}, "sites": [["La", "1a", 0, 0, 0], ["La", "1b", 0, 0.5, 0.4359], ["La", "1c", 0.5, 0, 0.6822], ["La", "1d", 0.5, 0.5, 0.1883], ["Ir", "1a", 0, 0, 0.2443], ["Sn", "1b", 0, 0.5, 0.7335], ["Sn", "1c", 0.5, 0, 0.3894], ["Sn", "1d", 0.5, 0.5, 0.9078]], "relaxed_in": "r²SCAN", "starting_structure": "a calculated one from the Alexandria database"}, "values": {"filled_shells": {"La 5d": {"electrons_per_atom": 2.1, "centre_eV": -1.81, "lower_mark_eV": -5.4, "upper_mark_eV": -0.2}, "La 4f": {"electrons_per_atom": 0.2, "centre_eV": -1.52, "lower_mark_eV": -3.7, "upper_mark_eV": -0.2}, "Ir 5d": {"electrons_per_atom": 8.1, "centre_eV": -2.4, "lower_mark_eV": -3.2, "upper_mark_eV": -1.3}, "Sn 5s": {"electrons_per_atom": 1.3, "centre_eV": -7.37, "lower_mark_eV": -8.7, "upper_mark_eV": -4.8}, "Sn 5p": {"electrons_per_atom": 2.8, "centre_eV": -2.11, "lower_mark_eV": -4.3, "upper_mark_eV": -0.6}}, "states_at_the_fermi_level_per_eV_per_atom": 0.8, "mean_states_per_eV_per_atom_in_ranges_from_the_fermi_level": {"−1.5 to 0 eV": 0.72, "−0.3 to 0 eV": 0.83, "0 to 0.3 eV": 0.83, "0 to 1.5 eV": 0.85}, "shares_at_the_fermi_level_percent": {"La 5d": 59, "Sn 5p": 21, "Ir 5d": 5, "La 4f": 5, "Sn 5s": 1, "the rest": 9}, "states_at_the_fermi_level_per_eV_per_atom_of_its_element": {"La 5d": 0.94, "La 4f": 0.084, "Ir 5d": 0.35, "Sn 5s": 0.018, "Sn 5p": 0.44}}, "ground_state": {"method": "r²SCAN", "program": "our DFT code", "energy_above_hull_meV_per_atom": 92, "magnetic_order": "none"}, "notes_on_the_results": {"notes": ["Within 1.5 eV of the Fermi level the density of states, per eV and atom and averaged over about 0.1 eV, is highest (1.23) at +1.05 eV. Within 1.5 eV of the Fermi level it is lowest (0.47) at −1.20 eV."]}, "run_times": {"this_property": ["Our DFT code, r²SCAN single point with density of states (8 atoms, 192 k-points, 1,260-point k-mesh for the density of states): 48 s on 16 vCPUs (AMD EPYC)."]}}